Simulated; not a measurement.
{"formula": "Fe2Sn3", "space_group": "P-4c2", "property": "Bader charges", "method": {"name": "r²SCAN, with Bader's analysis of the density", "program": "our DFT code", "known_error": "In our tests on over 100 crystals, our DFT code's and VASP's mean charges of an element differed by 0.01 e in the median, and by about 0.3 e at most, in perchlorates, where our DFT code's match a calculation with all the electrons."}, "notes": ["Sites are numbered by element in the order of the structure's list, and are given only where an element's atoms differ by 0.05 e or more.", "A Bader charge is not an oxidation state: in a salt it's usually smaller, and in an alloy it also counts how the atoms share the space.", "Our own script averages the atoms' charges, and gives any maximum of the density on a bond between two like atoms of a non-metal or metalloid to those atoms.", "Electrons between the atoms, as in an electride, count as an atom's unless the density has a maximum there.", "The values leave out spin–orbit coupling.", "The remaining notes are on the crystal's structure and ground state.", "r²SCAN puts the magnetic metals Cr, Fe and Co too low in energy beside many of their compounds, so one that has been made can seem unstable, most of all where that element is among its competing phases. r²SCAN puts grey tin, the reference for Sn, about 0.1 eV per atom too far below white tin, the metal (against the real difference in Mehl et al., arXiv:2010.07168). So a metal's formation energy can be about 0.1 eV too high for each Sn atom, as our fit to measured intermetallics also finds, with a wide scatter. That changes its energy above the hull only where elemental Sn is a competing phase.", "r²SCAN can give a metal moments that are too large, or that the real one lacks, and can choose the wrong order."], "values": {"mean_charges_e": {"Fe": 0.01, "Sn": -0.01}, "charges_of_unlike_sites_e": {"Sn1": -0.06, "Sn2": 0.02}, "mean_basin_volumes_Å3": {"Fe": 14.3, "Sn": 22.2}}, "structure": {"cell": {"a": 6.192, "c": 9.928}, "sites": [["Fe", "2a", 0, 0, 0.25], ["Fe", "2d", 0.5, 0.5, 0], ["Fe", "4i", 0, 0.5, 0.1249], ["Sn", "4e", 0.3164, 0.3164, 0.25], ["Sn", "8j", 0.1629, 0.277, 0.9159]], "relaxed_in": "r²SCAN", "starting_structure": "a guess, made by putting other elements into a known structure and scaling its cell"}, "ground_state": {"method": "r²SCAN", "program": "our DFT code", "energy_above_hull_meV_per_atom": 273, "magnetic_order": "ferrimagnetic"}, "run_times": {"this_property": ["Our DFT code, r²SCAN single point with Bader charges (20 atoms, 256 k-points, spin-polarised): 2.5 min on 16 vCPUs (AMD EPYC)."]}}